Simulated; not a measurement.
{"formula": "LiFe3Cl8", "space_group": "C2/m", "property": "orbital make-up of the electronic states", "method": {"name": "r²SCAN+U+rVV10 (U = 2.5 eV on Fe), with Löwdin's projections of the states", "program": "our DFT code", "known_error": "In our tests on eleven compounds of Cr to Ni, VASP's U, which acts on other orbitals than our DFT code's, gave the d states 1 to 9 points more of the valence edge, in one made the lowest empty state another band's, and moved the d states' centre up by up to 0.4 eV and the anion's p down by up to 0.6 in the five where those were compared, while another choice of orbitals often changes a share by 10 to 60% of itself."}, "notes": ["Our DFT code projects the states on free atoms' orbitals, made orthogonal by Löwdin's method, and our own script averages over energy, so counts and shares are approximate.", "A shell's centre is the mean energy of the middle 80% of its filled states, over all its element's atoms, and its marks are the means around their 10% and 90% points. Its count includes its share of the bonds, so a formally empty shell has one too.", "Energies are from the valence-band top, and states are counted down to −12 eV, or −17 for Cl 3p. A shell may have gaps between its marks, so its centre is a mean and needn't be a level. Weight in a distant band can pull a mark far out, and the centre too.", "The U lowers the filled states of the shell that it acts on and raises the empty ones, so these figures depend on its size.", "The shares of the highest filled and the lowest empty state are means over any states that are degenerate with them. Those within 0.3 eV can differ, since a flatter band nearby can outweigh that state.", "The rest of the states lies in shells that aren't named, such as most elements' outer s, or in no orbital, as between the atoms. Most metals' empty p shells aren't projected on, so their neighbours' counts and shares take in part of that weight.", "The remaining notes are on the crystal's structure and ground state.", "In our tests on five chlorides and bromides, the gap in r²SCAN with a U was up to 1.5 eV too narrow.", "r²SCAN+U+rVV10 can choose the wrong magnetic order, or give one to a crystal that really has none."], "caution": "The crystal's structure or ground state is in some doubt; see the notes after the results.", "structure": {"cell": {"a": 12.4, "b": 7.126, "c": 7.084, "beta": 125.23}, "sites": [["Li", "2a", 0, 0, 0], ["Fe", "2b", 0, 0.5, 0], ["Fe", "4e", 0.25, 0.25, 0], ["Cl", "4i", 0.2472, 0, 0.2287], ["Cl", "4i", 0.2594, 0, 0.756], ["Cl", "8j", 0.0038, 0.2618, 0.7658]], "relaxed_in": "r²SCAN+U+rVV10 (U = 2.5 eV on Fe)", "starting_structure": "a guess, made by putting other elements into another crystal's structure, and relaxing or resizing it with learned potentials"}, "values": {"filled_shells": {"Fe 3d": {"electrons_per_atom": 6.1, "centre_eV": -4.45, "lower_mark_eV": -7.3, "upper_mark_eV": -0.7}, "Cl 3p": {"electrons_per_atom": 5.6, "centre_eV": -2.72, "lower_mark_eV": -4.6, "upper_mark_eV": -1.2}}, "shares_within_0.3_eV_of_the_valence_band_top_percent": {"Fe 3d": 90, "Cl 3p": 9, "the rest": 1}, "shares_within_0.3_eV_of_the_conduction_band_bottom_percent": {"Fe 3d": 85, "Cl 3p": 13, "the rest": 2}, "shares_of_the_highest_filled_state_percent": {"Fe 3d": 85, "Cl 3p": 14, "the rest": 1}, "shares_of_the_lowest_empty_state_percent": {"Fe 3d": 73, "Cl 3p": 24, "the rest": 3}}, "ground_state": {"method": "r²SCAN+U+rVV10", "program": "our DFT code", "energy_above_hull_meV_per_atom": 0, "magnetic_order": "antiferromagnetic"}, "notes_on_the_results": {"notes": ["The remaining notes are on the crystal's structure and ground state.", "The electrons with a U may settle in several states, and this is the lowest that a search found in this cell."]}, "run_times": {"this_property": ["Our DFT code, r²SCAN+U+rVV10 single point with density of states (24 atoms, 5×5×5 k-mesh, 10×10×10 k-mesh for the density of states, spin-polarised): 4.7 min on 16 vCPUs (Intel Xeon)."]}}